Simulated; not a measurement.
{"formula": "GdPdZn", "space_group": "P-62m", "property": "a calculation that gave no result", "of": {"calculation": "the Boltzmann equation for a magnet"}, "method": {"name": "An attempt at harmonic phonons and their coupling to each spin's electrons by linear response in PBEsol, without spin–orbit coupling, and then at the Boltzmann equation", "program": "dft"}, "notes": ["The remaining notes are on the crystal's structure and ground state.", "A real form can lie above another if it is made at high pressure or temperature. DFT can also misrank two forms, as r²SCAN puts rutile above anatase, and hcp Co above bcc.", "A non-collinear magnetic order, of which none was calculated, may be lower.", "r²SCAN can choose the wrong magnetic order in a metal."], "caution": "The crystal's structure or ground state is in some doubt; see the notes after the results.", "structure": {"cell": {"a": 7.306, "c": 3.866}, "sites": [["Gd", "3f", 0.4068, 0, 0], ["Pd", "1a", 0, 0, 0], ["Pd", "2d", "1/3", "2/3", 0.5], ["Zn", "3g", 0.753, 0, 0.5]], "relaxed_in": "r²SCAN", "starting_structure": "a calculated one from the Materials Project"}, "ground_state": {"method": "r²SCAN", "program": "dft", "energy_above_hull_meV_per_atom": 10, "magnetic_order": "antiferromagnetic"}, "notes_on_the_results": {"notes": ["No value is given. The calculation needed more memory than a run is given here. For the linear response, the crystal was first relaxed again in PBEsol, where its volume is 3.0% smaller. The moments within its atoms' spheres are 2% below the ground state's. PBEsol treats the f electrons of Gd as ordinary band electrons, which is wrong where they are nearly localised.", "The remaining notes are on the crystal's structure and ground state.", "The crystal lies 10 meV per atom above another structure of this formula, one built by analogy with a form of CePdZn, in space group Pnma."]}, "run_times": {"this_calculation": ["PBEsol single point (18 atoms, 32 k-points, spin-polarised): 51 s on 4 vCPUs (Intel Xeon).", "PBEsol single point (18 atoms, 245 k-points, spin-polarised): 71 s on 16 vCPUs (Intel Xeon).", "PBEsol relaxation (18 atoms, 5×5×5 k-mesh, spin-polarised, 5 steps): 69 s on 16 vCPUs (Intel Xeon).", "PBEsol DFPT electron–phonon coupling with its ground state and Boltzmann resistivity, out of memory (18 atoms, 243 k-points, 9-point q-mesh, spin-polarised): 3.8 h on 60 vCPUs (Intel Xeon).", "Together these used 227 vCPU-hours."]}}